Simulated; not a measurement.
{"formula": "Co3RuGa4", "space_group": "Pmmm", "property": "Bader charges", "method": {"name": "r²SCAN, with Bader's analysis of the density", "program": "our DFT code", "known_error": "In our tests on over 100 crystals, our DFT code's and VASP's mean charges of an element differed by 0.01 e in the median, and by about 0.3 e at most, in perchlorates, where our DFT code's match a calculation with all the electrons."}, "notes": ["Sites are numbered by element in the order of the structure's list, and are given only where an element's atoms differ by 0.05 e or more.", "A Bader charge is not an oxidation state: in a salt it's usually smaller, and in an alloy it also counts how the atoms share the space.", "Our own script averages the atoms' charges, and gives any maximum of the density on a bond between two like atoms of a non-metal or metalloid to those atoms.", "Electrons between the atoms, as in an electride, count as an atom's unless the density has a maximum there.", "The remaining notes are on the crystal's structure and ground state.", "r²SCAN puts the magnetic metals Cr, Fe and Co too low in energy beside many of their compounds, so one that has been made can seem unstable, most of all where that element is among its competing phases.", "r²SCAN can give a metal moments that are too large, or that the real one lacks, and can choose the wrong order."], "structure": {"cell": {"a": 2.985, "b": 4.046, "c": 8.093}, "sites": [["Co", "1a", 0, 0, 0], ["Co", "2r", 0, 0.5, 0.2406], ["Ru", "1c", 0, 0, 0.5], ["Ga", "1f", 0.5, 0.5, 0], ["Ga", "1h", 0.5, 0.5, 0.5], ["Ga", "2s", 0.5, 0, 0.2437]], "relaxed_in": "r²SCAN", "starting_structure": "a calculated one from the Alexandria database"}, "values": {"mean_charges_e": {"Co": -0.28, "Ru": -0.73, "Ga": 0.39}, "charges_of_unlike_sites_e": {"Ga1": 0.31, "Ga2": 0.48, "Ga3": 0.39}, "mean_basin_volumes_Å3": {"Co": 12.1, "Ru": 16.1, "Ga": 11.3}}, "ground_state": {"method": "r²SCAN", "program": "our DFT code", "energy_above_hull_meV_per_atom": 28, "magnetic_order": "antiferromagnetic"}, "run_times": {"this_property": ["Our DFT code, r²SCAN single point with Bader charges (16 atoms, 432 k-points, spin-polarised): 58 s on 16 vCPUs (AMD EPYC)."]}}